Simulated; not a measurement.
{"material": "amorphous Sn₄₄Zn₃₀Si₁₄In₁₂ oxide", "nominal_atomic_percent": {"In": 4.55, "O": 62.12, "Si": 5.3, "Sn": 16.67, "Zn": 11.36}, "how_its_cells_were_made": "The learned potential PET-MAD-S 1.6 cooled 6 melts of about 99 atoms (starting temperature 3200 to 3700 K) at 70 to 81 K/ps, with its pressure corrected to DFT's, to 45% of their starting temperature, and then to 300 K in a few ps. VASP, in r²SCAN+rVV10 without spin, then relaxed each glass's atoms and volume at 0 K. Springs kept the hot anions from pairing. So fast a quench leaves more disorder than a real glass has, and the composition may really crystallise or unmix.", "cells": 6, "density": {"method": "The volume that VASP's r²SCAN+rVV10 gave after the learned potential's quench.", "known_error": "It was 4% from the measured density (root mean square) in 45 oxide glasses and dense films.", "g_per_cm3": 5.77}, "thermal_conductivity": {"method": "Calculated by the harmonic theory of Allen and Feldman, in r²SCAN+rVV10 without spin, by our plane-wave PAW DFT code. That relaxed each cell's atoms again at its volume, to 0.003 eV/Å, and found its force constants by perturbation theory, at 500 eV and Γ. They were interpolated to 4×4×4 wavevectors, with the long-ranged forces of the Born charges. A mode's diffusivity sums its couplings to the others by the heat flux, and we gave that sum's delta function a Gaussian's standard deviation of 1.1 meV, which is four spacings of the lower half of the modes. The modes have Bose–Einstein statistics, and the structure is frozen at every temperature. Anharmonicity, the long free paths of sound waves, any electrons' heat and a film's interfaces are left out.", "known_error": "It usually reads low, and it failed its check on films. For about 55 bulk oxide glasses at room temperature, it gave a median 0.8 of the measured value, and 0.65 to 1.1 for eight in ten. About a quarter of those were measured as diffusivities, which we multiplied by our own heat capacities. For 19 oxide and nitride films the median was 0.8 too, but that range was 0.5 to 1.6, and it predicted the changes between one laboratory's films no better than assuming none. In–Zn and In–Ga–Zn oxides read 0.45 to 0.75, and no oxide of Hf or Zr could be checked. Other temperatures are nearly unchecked, and the cold values can be much lower still, as Si₃N₄'s was at 100 K.", "numerical_tests": "In tests on three to fourteen oxide cells each, other k-points, a higher cutoff or HSE06 moved the value at 300 K by under 2%. Twice the atoms moved Al₂O₃'s by 2%, and SiO₂'s by −1 ± 8%. VASP's force constants, with our own sum, agreed within 3% in two cells.", "at_300_k_w_per_m_k": 0.735, "its_standard_error_over_the_cells": 0.007, "by_cell_at_300_k_w_per_m_k": {"1": 0.747, "2": 0.755, "3": 0.749, "4": 0.726, "5": 0.718, "6": 0.715}, "thermal_diffusivity_at_300_k_mm2_per_s": 0.301, "by_temperature_w_per_m_k": {"100 K": 0.418, "150 K": 0.547, "200 K": 0.634, "250 K": 0.694, "300 K": 0.735, "400 K": 0.786, "500 K": 0.814, "600 K": 0.831}}, "minimum_thermal_conductivity": {"method": "Cahill and Pohl's formula, for comparison, with the speeds of sound from Voigt's averages of VASP's r²SCAN+rVV10 elastic constants. For those a learned potential proposed how the ions follow a strain.", "known_error": "For about 75 oxides and nitrides, the value at 300 K was a median 1.0 times the measured one, and 0.7 to 1.6 for eight in ten. Such cells' Young's moduli average about a fifth under the measured ones, so the speeds are probably a tenth low.", "longitudinal_and_transverse_speeds_km_per_s": [5.12, 2.59], "at_300_k_w_per_m_k": 0.94, "at_high_temperature_w_per_m_k": 1.1}, "thermodynamics": {"method": "Our harmonic sums over the same r²SCAN+rVV10 modes of our DFT code, at constant volume.", "known_error": "They weren't checked against measurements. They leave out anharmonicity, expansion, the glass transition and the configurational entropy.", "heat_capacity_j_per_g_k": {"100 K": 0.183, "150 K": 0.268, "200 K": 0.335, "250 K": 0.385, "300 K": 0.423, "400 K": 0.473, "500 K": 0.503, "600 K": 0.521}, "vibrational_entropy_at_300_k_j_per_k_and_mole_of_atoms": 20.0, "zero_point_energy_mev_per_atom": 70.9}, "vibrations": {"method": "Our sums over the same harmonic r²SCAN+rVV10 modes and Allen–Feldman diffusivities of our DFT code, with the cells pooled. A participation ratio is 1 where all atoms share a mode's energy equally.", "known_error": "They weren't checked against measurements. In four cells of various glasses, VASP's wavenumbers agreed within about 5 cm⁻¹ (root mean square). So small a cell describes the lowest band poorly, and overstates a localised mode's participation ratio.", "columns": ["per cent of the modes", "their mean diffusivity in mm²/s", "per cent of the conductivity at 300 K", "their mean participation ratio at Γ", "per cent of the infrared intensity at Γ, by the Born charges of every cell"], "by_wavenumber_per_cm": {"0 to 100": [9.7, 0.539, 23.1, 0.25, 1.3], "100 to 200": [19.9, 0.392, 33.5, 0.34, 5.8], "200 to 300": [16.6, 0.281, 18.7, 0.39, 10.9], "300 to 400": [11.3, 0.185, 7.5, 0.28, 13.4], "400 to 500": [11.7, 0.199, 7.1, 0.26, 19.4], "500 to 600": [11.5, 0.216, 6.5, 0.25, 17.2], "600 to 700": [8.7, 0.156, 2.9, 0.15, 9.1], "700 to 800": [3.8, 0.06, 0.4, 0.06, 3.1], "800 to 900": [2.7, 0.039, 0.1, 0.05, 6.1], "900 to 1000": [2.8, 0.073, 0.2, 0.06, 8.6], "1000 to 1100": [1.1, 0.056, 0.0, 0.04, 4.0], "1100 to 1200": [0.2, 0.032, 0.0, 0.02, 1.1]}}, "dielectric_response": {"method": "Perturbation theory in r²SCAN+rVV10 by our DFT code, on a shifted 2×2×2 mesh, with the ions' part from the harmonic modes at Γ. One soft mode can dominate that part in a cell, so these are medians over every cell.", "known_error": "These weren't themselves checked against measurements. In 356 oxide cells both constants were a median 2% above those of a method in VASP, whose static constant erred by about 25% against measured oxides. That one was 1.6 to 1.8 times too high for five of nine films with much La or Zr, and only 0.4 to 0.6 of the four highest measured constants, those of Nb₂O₅, SrTa₂O₆, LaLuO₃ and a bismuth borate.", "electronic_dielectric_constant": 3.92, "static_dielectric_constant": 13.3, "mean_born_charges_e": {"In": 3.34, "O": -1.99, "Si": 3.29, "Sn": 3.98, "Zn": 2.18}}, "run_times": ["r²SCAN+rVV10 relaxation, perturbation theory with a field and Allen–Feldman sums in our DFT code, 6 runs (98 to 100 atoms): 483 to 687 s each on 16 vCPUs (AMD EPYC)."]}